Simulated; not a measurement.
{"material": "amorphous Zn₅₂In₄₈ oxide", "family": "amorphous oxide semiconductors", "design": {"base": "In", "second": "Zn", "second_percent": 52, "third": null, "third_percent": 0, "fourth": null, "fourth_percent": 0}, "nominal_atomic_percent": {"In": 21.43, "O": 55.36, "Zn": 23.21}, "method": "One cell of this glass, which learned potentials quenched from the melt and DFT then relaxed. One cell's values scatter about the glass's. Springs kept the hot anions from pairing. So fast a quench leaves more disorder than a real glass has, and the composition may really crystallise or unmix. VASP then calculated the cells in r²SCAN+rVV10 at one k-point, without spin. A cell counts as relaxed if no force is over 0.15 eV/Å. A learned potential proposes how the ions follow a strain or a field, and directions in which it slides are pinned. That can leave one cell's modulus a fifth too high. The moduli are Voigt's averages, an upper bound. Neighbours are counted within 1.32 times the cation's usual distance to its three nearest anions, and their means are over the cations. The mean bond length averages each kind of bond's median. The formation energy is from the elements' crystals and molecules, whose runs had their own cutoff and k-meshes, with no correction. The electrons' responses are plain r²SCAN's. ε∞ is from our DFT code, by perturbation theory on a 3×3×3 mesh, with the cells as VASP had relaxed them. The ions' part of κ is VASP's, with Born charges from a finite field at one k-point. The spectrum is VASP's, of independent electrons on a 3×3×3 mesh, with the empty bands raised by HSE06's shift. Tauc's line is fitted where α is 30,000 to 200,000 per cm, and no gap is given where it ends well below the cells' lowest transitions. The index is at 633 nm, from our DFT code's ε∞, with that spectrum's dispersion.", "check_against_measurements": {"summary": "Against measurements on dense films and bulk glasses of oxides and oxynitrides, this method's mean error, and its root-mean-square error in a change, were: density 1% low and 5% (45 cases); Young's modulus 18% low and 21% (29 cases); index 1% high and 3% (34 cases); dielectric constant κ 3% low and 37% (76 cases); Tauc gap 13% low and 23% (31 cases, and 1 with no value). Over amorphous materials of all sorts, they were 1% high and 2% for 50 bond lengths, and 1% high and 13% for 53 coordination numbers. No formation energy or thermal conductivity was compared. Those cases had ε∞ from VASP's finite field at one k-point, so the index and κ with our DFT code's ε∞ haven't been compared with measurements.", "properties": {"density": {"bar": "met", "least_change_taken_as_resolved": "12%"}, "Young's modulus": {"bar": "missed, with an error in a change of 21% (23% among films), against a bar of 11% and 64% for predicting no change", "least_change_taken_as_resolved": "26%"}, "refractive index": {"bar": "missed, with an error in a change of 4.1% among films, against a bar of 3.5% and 19% for predicting no change", "least_change_taken_as_resolved": "7%"}, "dielectric constant κ": {"bar": "missed, with an error in a change of 37% (45% among films), against a bar of 15% and 90% for predicting no change", "least_change_taken_as_resolved": "57%"}, "mean bond length": {"bar": "missed, with an error in a change of 2.7% among films, against a bar of 2% and 22% for predicting no change", "least_change_taken_as_resolved": "4%"}, "mean coordination number": {"bar": "missed, with an error in a change of 13% (15% among films), against a bar of 10% and 69% for predicting no change", "least_change_taken_as_resolved": "17%"}}}, "atoms_in_the_cell": {"In": 22, "O": 57, "Zn": 24}, "density_g_per_cm3": 6.408, "youngs_modulus_gpa": 107.247, "mean_coordination": 4.891, "mean_bond_length_angstrom": 2.086, "formation_energy_ev_per_atom": -1.678, "static_dielectric_constant": 14.897, "refractive_index": 2.224, "bulk_modulus_gpa": 122.863, "shear_modulus_gpa": 39.588, "electronic_dielectric_constant": 4.549, "hse06_gap_between_levels_at_gamma_ev": 2.196, "failures": [], "structure_from_the_learned_potential": {"cubic_cell_side_angstrom": 10.931, "positions_angstrom": {"In": [[9.612, 2.525, 10.505], [0.84, 10.082, 7.336], [0.732, 6.683, 5.046], [8.799, 4.644, 5.239], [6.473, 5.01, 10.617], [3.875, 4.297, 7.669], [8.268, 10.025, 1.818], [6.002, 7.302, 2.022], [7.278, 1.655, 4.477], [9.306, 7.626, 7.658], [1.768, 1.034, 0.844], [5.584, 9.622, 4.362], [9.093, 6.776, 2.511], [0.47, 8.176, 10.536], [5.711, 9.025, 9.384], [2.854, 0.895, 3.747], [9.622, 1.85, 7.252], [4.264, 0.846, 6.702], [6.072, 6.616, 7.342], [5.172, 10.547, 1.265], [0.788, 4.024, 2.514], [1.31, 2.949, 5.557]], "O": [[1.223, 4.743, 4.424], [4.61, 8.889, 2.553], [9.687, 6.611, 4.503], [6.364, 10.718, 8.408], [0.984, 10.323, 10.645], [0.568, 1.117, 6.516], [8.173, 3.841, 0.37], [3.347, 2.161, 5.341], [9.938, 9.615, 8.321], [8.664, 0.683, 5.839], [1.612, 8.556, 8.688], [8.995, 2.783, 3.642], [8.018, 6.167, 6.595], [4.877, 5.2, 6.075], [2.508, 2.203, 10.151], [6.83, 9.147, 0.441], [7.125, 3.36, 5.811], [0.038, 2.233, 1.222], [5.797, 1.235, 0.073], [9.776, 10.581, 3.22], [1.11, 2.108, 3.608], [10.222, 3.704, 6.458], [5.002, 6.473, 0.382], [3.766, 1.22, 1.894], [2.206, 7.497, 0.442], [6.631, 0.018, 2.926], [8.433, 8.914, 6.098], [10.857, 4.224, 9.747], [2.754, 5.509, 9.027], [4.912, 3.796, 0.33], [1.851, 10.431, 2.382], [9.8, 7.041, 9.8], [2.661, 7.248, 5.813], [7.576, 8.251, 3.107], [6.017, 0.305, 5.667], [4.837, 2.432, 8.053], [7.587, 5.355, 3.594], [5.764, 7.806, 5.388], [10.224, 5.232, 1.76], [0.448, 9.165, 5.537], [1.897, 3.547, 7.493], [4.783, 5.867, 3.162], [6.228, 2.982, 3.162], [10.705, 1.452, 9.059], [7.673, 6.418, 0.846], [8.11, 2.308, 8.707], [0.217, 6.532, 7.165], [1.459, 7.907, 3.346], [9.912, 8.497, 1.312], [3.6, 10.276, 4.992], [8.748, 0.464, 0.125], [4.477, 7.617, 8.403], [7.322, 7.786, 8.75], [4.146, 9.614, 10.644], [5.998, 4.858, 8.605], [2.724, 0.136, 7.965], [2.287, 4.362, 1.207]], "Zn": [[2.76, 8.512, 1.95], [4.455, 2.265, 10.005], [0.258, 9.312, 2.664], [3.932, 5.151, 1.545], [4.186, 6.619, 4.854], [2.274, 8.955, 4.825], [5.879, 4.491, 4.407], [2.307, 7.06, 7.714], [1.857, 4.184, 10.292], [8.15, 7.856, 10.54], [5.296, 2.456, 1.647], [7.446, 10.373, 6.895], [10.276, 1.5, 2.991], [7.985, 3.847, 2.331], [2.679, 9.952, 9.568], [1.619, 1.797, 8.418], [10.114, 10.68, 9.888], [7.231, 0.864, 9.779], [9.689, 10.061, 5.127], [3.578, 6.97, 10.106], [6.715, 3.242, 7.692], [0.243, 4.749, 7.895], [7.757, 7.449, 4.988], [9.732, 5.372, 10.848]]}}, "structure_relaxed_by_dft": {"cubic_cell_side_angstrom": 10.907, "positions_angstrom": {"In": [[9.586, 2.511, 10.476], [0.834, 10.063, 7.321], [0.734, 6.673, 5.044], [8.786, 4.631, 5.218], [6.447, 5.01, 10.587], [3.867, 4.281, 7.652], [8.255, 10.015, 1.804], [6.001, 7.261, 2.044], [7.27, 1.658, 4.46], [9.287, 7.605, 7.634], [1.756, 1.032, 0.86], [5.598, 9.597, 4.352], [9.088, 6.786, 2.502], [0.478, 8.151, 10.513], [5.693, 9.0, 9.369], [2.862, 0.889, 3.754], [9.608, 1.839, 7.228], [4.284, 0.823, 6.709], [6.058, 6.605, 7.309], [5.158, 10.522, 1.269], [0.764, 4.013, 2.516], [1.317, 2.942, 5.547]], "O": [[1.22, 4.734, 4.419], [4.617, 8.861, 2.555], [9.674, 6.587, 4.486], [6.303, 10.692, 8.362], [0.972, 10.293, 10.643], [0.567, 1.1, 6.471], [8.138, 3.83, 0.343], [3.356, 2.152, 5.35], [9.896, 9.596, 8.287], [8.649, 0.681, 5.818], [1.598, 8.546, 8.673], [8.996, 2.819, 3.647], [8.009, 6.133, 6.593], [4.857, 5.185, 6.054], [2.497, 2.194, 10.151], [6.818, 9.14, 0.428], [7.12, 3.351, 5.798], [0.023, 2.228, 1.222], [5.781, 1.227, 0.072], [9.752, 10.557, 3.209], [1.123, 2.102, 3.594], [10.208, 3.688, 6.436], [5.0, 6.478, 0.382], [3.768, 1.216, 1.897], [2.196, 7.462, 0.452], [6.627, 0.036, 2.914], [8.407, 8.882, 6.073], [10.815, 4.203, 9.726], [2.755, 5.492, 9.016], [4.896, 3.794, 0.327], [1.863, 10.403, 2.388], [9.783, 7.025, 9.77], [2.655, 7.231, 5.812], [7.562, 8.263, 3.097], [6.018, 0.312, 5.64], [4.829, 2.425, 8.044], [7.55, 5.382, 3.58], [5.748, 7.78, 5.374], [10.154, 5.189, 1.768], [0.45, 9.127, 5.525], [1.891, 3.539, 7.484], [4.755, 5.85, 3.148], [6.238, 2.99, 3.152], [10.688, 1.437, 9.032], [7.667, 6.407, 0.845], [8.097, 2.294, 8.684], [0.213, 6.52, 7.15], [1.463, 7.876, 3.343], [9.896, 8.482, 1.305], [3.616, 10.25, 4.995], [8.722, 0.464, 0.12], [4.455, 7.607, 8.368], [7.299, 7.772, 8.72], [4.13, 9.578, 10.633], [5.973, 4.857, 8.579], [2.716, 0.14, 7.949], [2.246, 4.383, 1.205]], "Zn": [[2.772, 8.478, 1.955], [4.439, 2.259, 9.988], [0.272, 9.294, 2.666], [3.903, 5.144, 1.532], [4.157, 6.603, 4.833], [2.287, 8.94, 4.818], [5.855, 4.481, 4.404], [2.323, 7.048, 7.714], [1.842, 4.175, 10.266], [8.14, 7.852, 10.51], [5.294, 2.458, 1.648], [7.43, 10.344, 6.872], [10.254, 1.497, 3.006], [7.991, 3.871, 2.308], [2.668, 9.948, 9.558], [1.624, 1.795, 8.408], [10.084, 10.642, 9.866], [7.198, 0.86, 9.738], [9.673, 10.036, 5.116], [3.572, 6.962, 10.087], [6.707, 3.241, 7.677], [0.233, 4.741, 7.881], [7.737, 7.407, 4.967], [9.68, 5.355, 10.818]]}}, "run_times": ["r²SCAN response to a field in our DFT code, 4 runs (101 to 103 atoms): 33 to 46 s each on one H100."]}